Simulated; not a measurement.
{"title": "Selective deposition: the packing of a layer of Hacac [acetylacetone (enol)] on amorphous HfO₂ with 6.7 OH per nm²", "series": [{"series": "Selective deposition: a layer of Hacac [acetylacetone (enol)] on each surface", "what_changes": "the surface"}, {"series": "Selective deposition: a layer of each inhibitor on amorphous HfO₂ with 6.7 OH per nm²", "what_changes": "the inhibitor"}], "layer": "a layer of C₅H₇O₂ from Hacac, held by O–Hf bonds, in place of some of the face's OH", "equation": "Hacac + OH* → C₅H₇O₂* + H₂O", "notation": "A star marks what is bound to the surface.", "method": {"slab": "The slab was cut from a glass that the learned potential PET-MAD-S 1.6 quenched from the melt, and that r²SCAN+rVV10 relaxed to zero stress. Its lower part is held, and carries three split water molecules. That potential placed the water, and annealed the slab, and r²SCAN+rVV10 then chose among several forms. For this record DFT relaxed all but the 49 held atoms of the slab's 105 (Hf₂₈H₁₄O₆₃), in a periodic cell of 11.05 by 10.82 Å at 92° (1.19 nm²) that is 32.5 Å high.", "dft": "Plane-wave PAW DFT, with a cutoff of 540 eV (around which the plane waves fade out), the Γ point alone, Gaussian smearing of 0.01 eV and a dipole correction. Each gas is one molecule in a box, at the same cutoff. Structures were converged on r²SCAN+rVV10's own forces, nearly always to 0.04 eV/Å, and to 0.1 unless a doubt says otherwise, by our optimiser, in which a learned potential only chooses the next point. Each energy is then a single point with a search for lower electronic states, magnetic ones included. The values in HSE06-D3(BJ), optB88-vdW, rev-vdW-DF2 and ωB97M-V are such single points on r²SCAN+rVV10's structures, and not those methods' own minima or saddles.", "form": "Its form is the product of a first reaction on the clean face: condensation of its O–H with the face's O–H group. Our rule on r²SCAN+rVV10's rates picked it as the likeliest to last, of the forms that were calculated.", "search": "Molecules were added one at a time, from 405 starts in all, which the potential PET-MAD (PET-MAD-S 1.6, learned from r²SCAN without spin), with D3(BJ) added, relaxed and ranked. In that search each took the lowest site that was left, and the earlier ones kept theirs, though DFT may have preferred other sites at each coverage. The best were also annealed from 450 K with a second learned potential. At each listed coverage DFT took a few steps from the best few of each search, and relaxed the lowest. A lower packing may exist.", "lower_forms": "In r²SCAN+rVV10, a start from the packing of an inhibitor with other tails found the cell with 2 molecules 0.15 eV lower. DFT relaxed each such form, in which molecules or protons have moved, and perhaps some of the face's own atoms and bonds. The energies below are the lowest forms', but the structures, their other properties and the run times are the first search's."}, "known_errors": ["This method's transition states missed our check against measurements: r²SCAN+rVV10 put 18 of 19, mostly of small molecules on silicon and metals, lower against the gas than experiments do, and was off by 0.38 eV on average (76% of their mean size, or 3.7 decades in a rate at 250 °C), and rev-vdW-DF2 by 0.30 eV (59%). A second check judged r²SCAN+rVV10's mean errors by pass marks that we fixed beforehand. Its measurements are mostly of small molecules, and its desorptions mostly of weakly bound ones, near 200 K. The 55 free-energy barriers to desorption from metals were 22% off, mostly too high, which passes, but is no better than guessing one value for all (rev-vdW-DF2 was 30% off, mostly too low, and misses). Without Au and Ag r²SCAN+rVV10's error is 32%, which would miss. The 31 on bare oxides and graphite were 18% off, which passes (rev-vdW-DF2 was 29% off, and misses). The 20 prefactors of desorption were 1.5 decades off, mostly too high, which only just passes, but is no better than guessing one value for all. The 16 free-energy barriers to a first reaction on metals were 26% off, mostly too low, which misses (rev-vdW-DF2 was 26% off, mostly too low, and misses). The 14 free-energy barriers to a layer's decomposition on metals were 51% off, mostly too high, which misses, and is no better than guessing one value for all (rev-vdW-DF2 was 50% off, and misses). The worst was four times too high, in a perfect layer that left its fragments no free site, and 3 more layers gave no value. The 10 chances that a precursor reacts at a collision were 4.2 decades off, too high in 8, which misses, and is no better than guessing one value for all (rev-vdW-DF2 was 4.0 decades off, too high in 8, and misses). About half of those references are our estimates from the dose that saturates a face, whereas the calculation is for its best site. The 12 chances that H₂ or CH₄ reacts at a collision with a metal were 1.6 decades off, too high in 12, which passes (rev-vdW-DF2 was 1.0 decades off, too high in 10, and passes). The 43 full layers' densities were 27% off, which misses. On metals the outcome was right for 42 of 43 molecules that react on heating, and 18 of 27 that leave whole, which misses. Another 5 of its slowest cases hadn't ended. No rate was checked for a precursor of Mo, Ru or Hf, on a native oxide, or for any precursor on a layer.", "Of 30 random early layers that were searched again, twice as hard and from another seed, 28 (nine on conductors) were compared in r²SCAN+rVV10, as the other two had since been given another form. The full layer's count changed in 10 (36%), by one molecule in seven and by two in three, so its density is rough. At the same coverage the mean energy of adding moved by 0.05 eV on average (4% of its mean size), either way. The first molecule's moved by over 0.1 eV in five, and by 0.69 eV (32%) at most.", "This is one patch of 1.2 nm² of one glass, whose sites differ from each other and from other patches'.", "Every molecule takes one form, that of the first on the clean face, and counts only if it lies about as close to the face as that. Later reactions, such as further bonds to the face or cross-links, are left out, as are the barriers to adding each molecule. The cell holds a whole number of molecules, so the density comes in steps of 0.84 per nm². A real layer has disorder and gaps that so small a cell can't show.", "Energies are electronic ones, extrapolated to no smearing, with no zero-point, thermal or entropy terms and no spin–orbit coupling. They hold for this slab and coverage, and the slab's size wasn't varied for this case.", "These are calculated steps on ideal slabs, and no forecast of whether or where a film grows, even where the methods agree. A rule that we built on such steps called 22 of 50 published cases of selective deposition rightly (44%), where always saying “no selectivity” gets 25."], "coverages": {"about": "An energy of adding is the equation's, for each molecule that was added since the row before, and is negative where that is favourable. Heights are those of each molecule's top atom above the clean face's four highest heavy atoms. The hidden share and the widest opening (a circle's diameter) are of the molecules' van der Waals spheres, seen from straight above. The spacing is the mean distance to the nearest molecule's foot. Charges are Bader's, for each molecule's largest fragment. All but the energies are r²SCAN+rVV10's.", "in_order": [{"molecules": 0, "per_nm2": 0.0, "protons_on_the_face": {"O–H": 8}, "dipole_e_Å": 0.45, "levels_from_the_vacuum_eV": {"highest_filled": -5.68, "lowest_empty": -1.4}}, {"molecules": 1, "per_nm2": 0.8, "energy_of_adding_eV": {"r²SCAN+rVV10": -0.73, "rev-vdW-DF2": -0.59, "optB88-vdW": -0.74, "HSE06-D3(BJ)": -0.68, "ωB97M-V": -0.79}, "bonds_to_the_face": {"O–Hf": {"for_each_molecule": 2.0, "mean_Å": 2.2}}, "hydrogen_bonds": {"the face's O–H to its O": {"for_each_molecule": 2.0, "mean_Å": 1.93}}, "heights_Å": [4.3], "spacing_Å": 10.8, "hidden_share": 0.26, "widest_opening_Å": 7.3, "charge_e": -0.72, "protons_on_the_face": {"O–H": 7}, "dipole_e_Å": 1.12, "levels_from_the_vacuum_eV": {"highest_filled": -4.82, "lowest_empty": -2.14}}, {"molecules": 2, "per_nm2": 1.7, "bonds_to_the_face": {"O–Hf": {"for_each_molecule": 2.0, "mean_Å": 2.21}}, "hydrogen_bonds": {"the face's O–H to its O": {"for_each_molecule": 1.0, "mean_Å": 2.06}}, "heights_Å": [2.4, 4.0], "spacing_Å": 3.7, "widest_opening_Å": 5.7, "charge_e": -0.74, "protons_on_the_face": {"O–H": 6}, "dipole_e_Å": 1.28, "levels_from_the_vacuum_eV": {"highest_filled": -4.6, "lowest_empty": -1.98}}, {"molecules": 3, "per_nm2": 2.5, "bonds_to_the_face": {"O–Hf": {"for_each_molecule": 2.3, "mean_Å": 2.27}}, "hydrogen_bonds": {"the face's O–H to its O": {"for_each_molecule": 0.7, "mean_Å": 1.99}}, "heights_Å": [2.5, 3.8, 4.1], "spacing_Å": 4.0, "hidden_share": 0.75, "widest_opening_Å": 2.2, "charge_e": -0.75, "protons_on_the_face": {"O–H": 5}, "dipole_e_Å": 1.36, "levels_from_the_vacuum_eV": {"highest_filled": -4.52, "lowest_empty": -1.85}}, {"molecules": 4, "per_nm2": 3.3, "is": "the full layer", "bonds_to_the_face": {"O–Hf": {"for_each_molecule": 2.2, "mean_Å": 2.26}}, "hydrogen_bonds": {"the face's O–H to its O": {"for_each_molecule": 0.5, "mean_Å": 1.88}}, "heights_Å": [2.3, 2.8, 3.6, 4.1], "spacing_Å": 3.6, "hidden_share": 0.9, "widest_opening_Å": 1.8, "charge_e": -0.76, "protons_on_the_face": {"O–H": 4}, "dipole_e_Å": 1.54, "levels_from_the_vacuum_eV": {"highest_filled": -4.26, "lowest_empty": -1.74}}, {"molecules": 5, "per_nm2": 4.2, "is": "one more than the full layer", "bonds_to_the_face": {"O–Hf": {"for_each_molecule": 2.2, "mean_Å": 2.25}}, "hydrogen_bonds": {"the face's O–H to its O": {"for_each_molecule": 0.4, "mean_Å": 1.82}}, "heights_Å": [2.4, 2.8, 3.7, 4.3, 4.4], "spacing_Å": 3.2, "hidden_share": 0.99, "widest_opening_Å": 0.5, "charge_e": -0.75, "protons_on_the_face": {"O–H": 3}, "dipole_e_Å": 1.36, "levels_from_the_vacuum_eV": {"highest_filled": -4.51, "lowest_empty": -1.82}}]}, "full_layer": {"criterion": "By our own criterion the layer is full once further molecules would each gain over 1.1 eV less than the first, on average. That includes 0.1 eV, as its first molecule lies deeper than in the separate calculation on the clean face. The rest is, roughly and within bounds of our own, how much more weakly a molecule could bind and still be taken up and stay at 200 °C.", "molecules": 4, "per_nm2": 3.3, "count_by_each_method_among_the_listed_coverages": {"r²SCAN+rVV10": 4, "rev-vdW-DF2": 4, "optB88-vdW": 4, "HSE06-D3(BJ)": 4, "ωB97M-V": 4}}, "values": [{"quantity": "the energy of adding the first molecule", "eV": {"r²SCAN+rVV10": -0.73, "rev-vdW-DF2": -0.59, "optB88-vdW": -0.74, "HSE06-D3(BJ)": -0.68, "ωB97M-V": -0.79}, "agreement": "The slab's 5 methods with dispersion agree on the sign, and span 0.20 eV, or 27% of r²SCAN+rVV10's value."}, {"quantity": "the mean energy of adding a molecule, up to the full layer", "eV": {"r²SCAN+rVV10": -0.58, "rev-vdW-DF2": -0.41, "optB88-vdW": -0.64, "HSE06-D3(BJ)": -0.6, "ωB97M-V": -0.73}, "agreement": "The slab's 5 methods with dispersion agree on the sign, and span 0.32 eV, or 55% of r²SCAN+rVV10's value."}], "structure": {"about": "The full layer as r²SCAN+rVV10 relaxed it, in Å, without the hydrogens on carbon. The vacuum lies along +z.", "cell_in_the_plane": [[11.05, 0.0], [-0.3, 10.82]], "molecules": ["C 6.08 6.93 20.72; C 4.99 6.25 19.96; O 5.26 5.89 18.78; C 3.75 6.02 20.58; C 2.79 5.18 20.02; C 1.53 4.85 20.77; O 2.91 4.63 18.88", "C 9.48 8.51 18.97; C 8.68 7.44 18.28; O 7.89 7.79 17.36; C 8.84 6.14 18.75; C 8.15 5.08 18.19; C 8.12 3.75 18.84; O 7.54 5.17 17.08", "C 1.13 -0.22 18.06; C 2.50 0.34 17.96; O 3.15 0.19 16.85; C 3.03 0.99 19.08; C 4.33 1.51 19.13; C 4.88 2.04 20.43; O 5.09 1.58 18.13", "C 9.14 0.95 19.66; C 8.27 0.48 18.52; O 8.57 0.87 17.35; C 7.21 -0.37 18.82; C 6.32 -0.84 17.86; C 5.24 -1.78 18.22; O 6.38 -0.51 16.62"], "atoms_of_the_face_that_they_are_bonded_to": "Hf 4.07 5.14 17.07; Hf 2.22 10.13 14.70; Hf 7.51 6.64 15.44; Hf 7.90 0.19 15.29; Hf 4.71 1.76 15.97"}, "run_times": ["search for a layer's packing with the learned potential PET-MAD and D3(BJ), 6 runs (119 to 189 atoms): 470 to 1,134 s each on 32 vCPUs (AMD EPYC).", "r²SCAN+rVV10 relaxation, with the learned potential PET-MAD choosing the steps, 3 runs (105 to 141 atoms): 23 to 196 s each on 16 vCPUs (AMD EPYC, Intel Xeon).", "r²SCAN+rVV10 single point, with a search for lower electronic states, 8 runs (105 to 165 atoms): 104 to 297 s each on 16 vCPUs (AMD EPYC).", "anneals by molecular dynamics, and relaxations with a learned potential, and not DFT, 5 runs (117 to 165 atoms): 41 to 161 s each on one shared H100.", "r²SCAN+rVV10 start of a relaxation, with the learned potential PET-MAD choosing the steps, 25 runs (117 to 165 atoms): 45 to 191 s each on 16 vCPUs (AMD EPYC).", "r²SCAN+rVV10 relaxation of a molecule in the DFT code, with the learned potential PET-MAD choosing the steps, 2 runs (3 to 15 atoms): 29 to 35 s each on 8 vCPUs (AMD EPYC, Intel Xeon).", "r²SCAN+rVV10 single point of a molecule in the DFT code, with a search for lower electronic states, 2 runs (3 to 15 atoms): 16 to 32 s each on 8 vCPUs (AMD EPYC).", "search for a layer's weakest molecule with the learned potential PET-MAD and D3(BJ) (161 atoms): 75 s on 16 vCPUs (Intel Xeon).", "rev-vdW-DF2 single point, with a search for lower electronic states, 7 runs (105 to 165 atoms): 49 to 79 s each on 16 vCPUs (AMD EPYC).", "optB88-vdW single point, with a search for lower electronic states, 7 runs (105 to 165 atoms): 65 to 174 s each on 16 vCPUs (AMD EPYC, Intel Xeon).", "HSE06-D3(BJ) single point, with a search for lower electronic states, 7 runs (105 to 165 atoms): 19 to 21 s each on one H200.", "ωB97M-V single point, with a search for lower electronic states, 6 runs (105 to 165 atoms): 43 to 48 s each on one H200.", "ωB97M-V single point, with a search for lower electronic states (141 atoms): 58 s on one H100.", "rev-vdW-DF2 single point of a molecule in the DFT code, with a search for lower electronic states, 2 runs (3 to 15 atoms): 16 to 20 s each on 8 vCPUs (AMD EPYC).", "optB88-vdW single point of a molecule in the DFT code, with a search for lower electronic states, 2 runs (3 to 15 atoms): 14 to 18 s each on 8 vCPUs (AMD EPYC).", "HSE06-D3(BJ) single point of a molecule in the DFT code, with a search for lower electronic states, 2 runs (3 to 15 atoms): 16 to 26 s each on 8 vCPUs (AMD EPYC).", "ωB97M-V single point of a molecule in the DFT code, with a search for lower electronic states, 2 runs (3 to 15 atoms): 49 to 61 s each on 8 vCPUs (AMD EPYC)."]}